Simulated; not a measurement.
{"formula": "HfPtAu", "space_group": "P4/nmm", "property": "plasma frequency and Fermi velocity", "method": {"name": "r²SCAN", "program": "The DFT code and BoltzTraP2 26.3.1", "known_error": "In our tests on 28 metals, its plasma frequencies missed the measured ones by 13% in the median and were mostly too high, most of all in the magnets Fe and FeSn, at 1.7 and 2.6 times the measured."}, "notes": ["BoltzTraP2 interpolated the bands from 192 irreducible k-points. The sums over the Fermi surface are at 300 K, without spin–orbit coupling. The plasma frequency is Drude's, unscreened. All electrons are taken to have one mean free path λ, which isn't calculated. Correlations that make electrons heavier are left out."], "structure": {"origin_choice": 2, "cell": {"a": 3.509, "c": 8.659}, "sites": [["Hf", "2c", 0.25, 0.25, 0.2353], ["Pt", "2c", 0.25, 0.25, 0.9081], ["Au", "2c", 0.25, 0.25, 0.5832]], "relaxed_in": "r²SCAN", "starting_structure": "a calculated one from the Open Quantum Materials Database"}, "values": {"plasma_frequency_eV": 4.42, "rms_fermi_velocity_1e5_m_per_s": 6.82, "resistivity_times_mean_free_path_1e-16_ohm_m2": 17.5, "lowest_plasma_frequency_eV": 3.59, "highest_plasma_frequency_eV": 4.78, "resistivity_times_mean_free_path_along_best_axis_1e-16_ohm_m2": 15.0, "resistivity_times_mean_free_path_along_worst_axis_1e-16_ohm_m2": 26.8}, "ground_state": {"method": "r²SCAN", "program": "dft", "energy_above_hull_meV_per_atom": 0, "magnetic_order": "none"}, "notes_on_the_results": {"notes": ["The plasma frequency is 4.78 eV in the ab plane and 3.59 along c, with a root mean square of 4.42. On their own k-mesh, these sums have 0.29 states per eV and atom at the Fermi level.", "The resistivity times λ is 15.0 × 10⁻¹⁶ Ω m² in the ab plane and 26.8 along c, with a harmonic mean of 17.5."]}, "run_times": {"this_property": ["r²SCAN single point with band energies, 3 runs (6 atoms, 384 k-points): from 14 s (bands at 84 k-points) to 25 s (bands at 320 k-points) on 4 vCPUs (AMD EPYC), summing to 57 s.", "BoltzTraP2, band interpolation and Boltzmann transport, 2 runs (6 atoms, 3 bands): 8 s (84 irreducible k-points) and 8 s (192 irreducible k-points) on 4 vCPUs (Intel Xeon).", "Together these used 4.9 vCPU-minutes."]}}